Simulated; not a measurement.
{"fragment": "NH2", "formula": "H2N", "covered_by": "CO*, 8 in the cell, or 7.1 a nm²", "face": "Mo(110)", "about": "Part of a network of reactions for the thermal atomic layer deposition of Mo on itself. The slab was cut from the crystal at rev-vdW-DF2's lattice (a = 3.149 Å), and is 6.7 Å thick, with its lowest 50% of atoms held. In rev-vdW-DF2's tests of this slab with Cl, CO and an adatom, a finer k-mesh than the energies' moved an energy of adsorption by up to 0.03 eV (1.5%), a wider cell (where the site was the same) by 0.02 eV (0.8%), and more held layers by 0.02 eV (0.9%), where the percentages are of those energies' mean size. ", "method": "Plane-wave PAW DFT in our DFT code. rev-vdW-DF2 made the structures and vibrations, from starts that learned potentials proposed, and r²SCAN+rVV10, optB88-vdW and RPBE are single points on those structures. optB88-vdW is close kin to rev-vdW-DF2, so their agreement shows little. RPBE has no dispersion, so it binds large fragments too weakly, to the slab and to each other. A star marks what is adsorbed. Energies are electronic, with no zero-point energy unless they say so. PET-MAD ran with D3 dispersion. The slab is Mo64, with its lowest 32 atoms held, in a cell of 1.12 nm² by 22.5 Å, with a dipole correction. Its k-mesh is 2×2 shifted for structures and 3×3 for energies, which are extrapolated from a Gaussian smearing of 0.2 eV. Each energy had a search for lower electronic states. rev-vdW-DF2's also tested for a magnet, and the other methods have spin only where it found one. In a bond or a structure the slab's atoms are marked (s) and the layer's (l), and z is from the slab's highest atom under the layer alone. Atoms count as bonded within 1.22 times the sum of their covalent radii plus 0.1 Å, and hollows of different stacking aren't told apart. Wavenumbers are with the slab held still, so by the reduced mass the stretch of a bond to one of its atoms is too low, by up to about half where that atom is much the lighter. The layer is held still too, so the stretch of a heavy atom's bond to one of its light atoms can be several times too low. The layer's copies are spectators, and whatever the equation names is added to them. Every structure has that same count, which stay whole on the slab but are arranged anew, and its energy is taken against the layer alone, as its own search arranged it, which needn't be the lowest way. What is added can squeeze the spectators into the rest of a small cell, which can cost more than on a wide face at this coverage. Only a metal atom that is added, bare or in a complex, may bond to spectators, and not if one of its ligands is their like. Any other bond to one counts as another species, and so as another step. Whether such a layer would form, or last at a process's temperature, isn't tested here.", "the_layer_alone_in_rev-vdW-DF2": {"copies_by_their_bonds": {"C to 3 Mo": 8}}, "known_errors": ["Against 9 binding energies of H, O and small molecules on Ru, Rh and Ir, derived from measurements, the mean absolute error was 0.33 eV (29% of the mean size) in rev-vdW-DF2, 0.49 (43%) in r²SCAN+rVV10, 0.33 (29%) in optB88-vdW and 0.29 (25%) in RPBE. In rev-vdW-DF2, all of them were too strong. RPBE's error is mostly that of NH₃ and two alkanes, which it binds too weakly or not at all. In rev-vdW-DF2, 7 differences between them of over 0.2 eV (0.61 on average) were 25% off, and 100% had the right sign. So rev-vdW-DF2 missed our pass mark (0.2 eV and 25%, with differences under 50% off and 85% right in sign). Trends between faces are barely tested. No measured case had a halogen, a precursor or a large ligand, or was on Mo or a compound.", "That check is of clean faces. Among spectators only two values were checked, water's binding among O on Ru and CO's barrier to burning among O on Rh (with 0.44 of a layer, against the measured 0.5), and the mean absolute error was 0.18 eV (20% of the mean size) in rev-vdW-DF2, 0.33 (37%) in r²SCAN+rVV10, 0.18 (21%) in optB88-vdW and 0.27 (30%) in RPBE. These are too few for a pass.", "A lower arrangement may exist. A fragment that is no step's reactant has seldom had such a start.", "Of 161 random states and tops on covered faces, a search twice as long from another seed found one lower by over 0.1 eV for 29 (18%), by 1.12 eV at most, and only a higher one for 25. It found one for 1 of the 2 that had none.", "In 14 random cases with no spin in the narrower cells, VASP's r²SCAN+rVV10 gave the saddles' heights over their two ends within 0.008 eV of this program's on average (1.0% of their mean size), and 0.04 eV at worst."], "search": "The learned potential PET-MAD relaxed 56 starts, and then 48 changes to the lowest. Some were set aside, as it bonded to a spectator (6 starts). Another learned potential relaxed the lowest again. DFT relaxed 5 of the proposed structures.", "reaction": "NH3(g) → NH2* + 0.5 H2(g)", "its_energy_eV": {"covered": {"rev-vdW-DF2": -1.23, "r²SCAN+rVV10": -1.36, "optB88-vdW": -1.38, "RPBE": -0.67, "range": "0.71 eV, 61% of their mean size (0.15 eV without RPBE)", "signs": "agree"}, "clean": {"rev-vdW-DF2": -1.24, "r²SCAN+rVV10": -1.3, "optB88-vdW": -1.27, "RPBE": -0.73}}, "rise_from_the_clean_face_eV": {"rev-vdW-DF2": 0.01, "r²SCAN+rVV10": -0.06, "optB88-vdW": -0.11, "RPBE": 0.06, "range": "0.17 eV, of values near zero (0.12 eV without RPBE)", "signs": "differ, but only by RPBE's"}, "in_rev-vdW-DF2": {"bonded": "N to 2 Mo", "bonded_on_the_clean_face": "N to 2 Mo", "bonds_to_the_slab_Å": {"N1–Mo(s)": [2.13, 2.18]}, "own_bonds_Å": {"N1–H2": 1.03, "N1–H3": 1.03}, "bader_charge_e": -0.41, "bader_charges_e": {"N1": -1.2, "H2": 0.39, "H3": 0.39}, "work_function_eV": {"the_layer_alone": 6.35, "with_it": 5.92}, "wavenumbers_cm-1": "197 305 498 664 676 742 1506 3323 3403", "to_the_nearest_spectators_Å": ["H2–O(l) 2.43", "H3–O(l) 2.49", "H3–C(l) 3.24"], "structure_Å": "N1 0.00 0.00 1.64; H2 0.81 0.23 2.23; H3 -0.79 -0.26 2.25; Mo(s) 0.44 -1.28 -0.06; Mo(s) -0.48 1.22 -0.04; O(l) 2.51 1.97 2.11; O(l) -2.49 -2.06 2.10; C(l) -3.48 1.50 1.86"}, "run_times": ["a search for a fragment's layers with the learned potential PET-MAD (104 atoms): 2,762 s on 16 vCPUs (AMD EPYC).", "anneals by molecular dynamics, and relaxations with a learned potential, and not DFT (80 atoms): 121 s on one shared H100.", "relaxations with a learned potential, and not DFT, 2 runs (80 to 83 atoms): 1 to 3 s each on one shared H100.", "rev-vdW-DF2 relaxation of a slab in our DFT code, 9 runs (80 to 83 atoms): 62 to 320 s each on 16 vCPUs (AMD EPYC, Intel Xeon).", "rev-vdW-DF2 single point on a slab in our DFT code, with a search for lower electronic states, 3 runs (80 to 83 atoms): 67 to 447 s each on 16 vCPUs (AMD EPYC, Intel Xeon).", "a search for a fragment's poses with the learned potential PET-MAD (67 atoms): 61 s on 16 vCPUs (AMD EPYC).", "a search for a fragment's poses among spectators with the learned potential PET-MAD (83 atoms): 632 s on 16 vCPUs (Intel Xeon).", "r²SCAN+rVV10 single point on a slab in our DFT code, with a search for lower electronic states, 2 runs (80 to 83 atoms): 118 to 127 s each on 16 vCPUs (AMD EPYC).", "optB88-vdW single point on a slab in our DFT code, with a search for lower electronic states, 2 runs (80 to 83 atoms): 43 to 86 s each on 16 vCPUs (AMD EPYC).", "RPBE single point on a slab in our DFT code, with a search for lower electronic states, 2 runs (80 to 83 atoms): 37 to 39 s each on 16 vCPUs (AMD EPYC).", "rev-vdW-DF2 force constants of an adsorbate by finite differences in our DFT code (83 atoms): 995 s on 16 vCPUs (Intel Xeon)."]}